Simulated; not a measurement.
{"formula": "NbMnNiIr", "space_group": "Pmmm", "property": "Bader charges", "method": {"name": "r²SCAN, with Bader's analysis of the density", "program": "our DFT code", "known_error": "In our tests on over 100 crystals, our DFT code's and VASP's mean charges of an element differed by 0.01 e in the median, and by about 0.3 e at most, in perchlorates, where our DFT code's match a calculation with all the electrons."}, "notes": ["A Bader charge is not an oxidation state: in a salt it's usually smaller, and in an alloy it also counts how the atoms share the space.", "Our own script averages the atoms' charges, and gives any maximum of the density on a bond between two like atoms of a non-metal or metalloid to those atoms.", "Electrons between the atoms, as in an electride, count as an atom's unless the density has a maximum there.", "The values leave out spin–orbit coupling.", "The remaining notes are on the crystal's structure and ground state.", "r²SCAN can give a metal moments that are too large, or that the real one lacks, and can choose the wrong order."], "values": {"mean_charges_e": {"Nb": 1.23, "Mn": 0.49, "Ni": -0.37, "Ir": -1.35}, "mean_basin_volumes_Å3": {"Nb": 12.7, "Mn": 10.9, "Ni": 12.4, "Ir": 19.3}}, "structure": {"cell": {"a": 3.807, "b": 3.883, "c": 3.74}, "sites": [["Nb", "1a", 0, 0, 0], ["Mn", "1f", 0.5, 0.5, 0], ["Ni", "1g", 0, 0.5, 0.5], ["Ir", "1d", 0.5, 0, 0.5]], "relaxed_in": "r²SCAN", "starting_structure": "a calculated one from the Alexandria database"}, "ground_state": {"method": "r²SCAN", "program": "our DFT code", "energy_above_hull_meV_per_atom": 75, "magnetic_order": "ferromagnetic"}, "run_times": {"this_property": ["Our DFT code, r²SCAN single point with Bader charges (4 atoms, 3,744 k-points, spin-polarised): 75 s on 16 vCPUs (AMD EPYC)."]}}